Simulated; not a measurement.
{"formula": "Rb2PaCl6", "space_group": "P-3m1", "property": "Bader charges", "method": {"name": "r²SCAN+rVV10, with Bader's analysis of the density", "program": "our DFT code", "known_error": "In our tests on over 100 crystals, our DFT code's and VASP's mean charges of an element differed by 0.01 e in the median, and by about 0.3 e at most, in perchlorates, where our DFT code's match a calculation with all the electrons."}, "notes": ["A Bader charge is not an oxidation state: in a salt it's usually smaller, and in an alloy it also counts how the atoms share the space.", "Our own script averages the atoms' charges, and gives any maximum of the density on a bond between two like atoms of a non-metal or metalloid to those atoms.", "The values leave out spin–orbit coupling.", "The remaining notes are on the crystal's structure and ground state.", "Few compounds of Pa have been made, so a missing competing phase is likelier than usual.", "A partly filled 5f shell has several states in r²SCAN, and a calculation can end in one that is up to 0.1 eV per atom above the lowest, with another gap and another ranking of the magnetic orders.", "r²SCAN puts the filled 5f levels of protactinium too high and the empty ones too low, so the real gap may be much wider than r²SCAN's, as it was by 1.5 to 2 eV in our tests of three dioxides.", "With spin–orbit coupling a gap in r²SCAN+rVV10 is usually too narrow, so it needn't be nearer the real one than the gap without.", "r²SCAN+rVV10 can choose the wrong magnetic order, or give one to a crystal that really has none."], "caution": "The crystal's structure or ground state is in some doubt; see the notes after the results.", "structure": {"cell": {"a": 7.344, "c": 5.799}, "sites": [["Rb", "2d", "1/3", "2/3", 0.2591], ["Pa", "1a", 0, 0, 0], ["Cl", "6i", 0.1737, 0.8263, 0.7512]], "relaxed_in": "r²SCAN+rVV10", "starting_structure": "a calculated one, made by putting other elements into a structure from the Materials Project or the Crystallography Open Database and relaxing it with the learned potential PET-OMat"}, "values": {"mean_charges_e": {"Rb": 0.89, "Pa": 2.47, "Cl": -0.71}, "mean_basin_volumes_Å3": {"Rb": 28.7, "Pa": 19.3, "Cl": 32.4}}, "ground_state": {"method": "r²SCAN+rVV10", "program": "our DFT code", "energy_above_hull_meV_per_atom": 0, "magnetic_order": "ferromagnetic", "kind_of_order_is_decided_in_this_method": false}, "notes_on_the_results": {"notes": ["The remaining notes are on the crystal's structure and ground state.", "The ground state's moments on protactinium are the spins alone, without the orbital moments that spin–orbit coupling brings. The real moments on protactinium, and their order, may be quite different, or they may vanish.", "The magnetic order is undecided, since the lowest states are too close to rank with confidence.", "The gap depends on the order: in r²SCAN+rVV10 and on the same k-points, another state, with opposed spins and no net moment, has a gap that is 0.05 eV wider."]}, "run_times": {"this_property": ["Our DFT code, r²SCAN+rVV10 single point with Bader charges (9 atoms, 288 k-points, spin-polarised): 20 s on 16 vCPUs (Intel Xeon)."]}}